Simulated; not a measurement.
{"material": "amorphous SiO₂/largely crystalline HfO₂ with an oxide layer of 75% P and 25% Ti", "family": "dipole layers between amorphous silica and largely crystalline hafnia", "design": {"dopant": "P", "codopant": "Ti", "share": 25}, "added_cations_1e14_per_cm2": {"P": 5.44, "Ti": 1.81}, "method": "Learned potentials made this structure. NEP89 quenched the two films, and PET-MAD relaxed them, and then, with every mass set to 25 u, melted the middle of the stack at 5000 K, held it at 3200 K for 4.5 ps, cooled it to 1400 K in 9 ps and then to 100 K, and relaxed it. r²SCAN at 500 eV (PAW, Γ point, dipole correction) then relaxed it for up to 12 steps, towards 0.12 eV/Å. Atoms tagged 0 stayed where the potentials put them, and those tagged 2 moved as one body. The undoped stacks' and crystalline oxides' values were calculated beforehand in the DFT code, with the same PAW files. A threshold shift is the vacuum step of a blank, which is the same stack with a layer of HfO₂, less this stack's. Each film's order is measured by the strongest Bragg peak of its outermost 12 cations, which is 1 in a perfect crystal. With only that many atoms, even a glass has a sizeable peak by chance. They are mostly atoms that are held during the melt, so either film can be less ordered nearer the layer. A cell counts only if a chain of bonds to oxygen joins the silica to the hafnia. By our own rule, a bond is within 1.25 times the sum of two covalent radii, or 3.1 Å for Ag, Cd, Hg, Tl, Pb, Bi and Po. This test wasn't applied to the blank's cells, or to those of the check against measurements. In trials with P alone, no chain of bonds joined the silica to the hafnia in 3 of 16 cells. The shift of such a cell is that of two separate faces with the oxide between them, and not of a bonded gate stack.", "check_against_measurements": "This method missed its check: for six elements, differences between mean shifts were 0.32 V off, where 0.25 was allowed and predicting no change gives 0.44. That supports a large change's direction, and not its size. The other quantities are unchecked. No measured shift was compared for P. Measured with Ti alone, in other stacks: about +0.25 V for 1 nm of its oxide (Maeng et al., Applied Physics Letters 96, 082905, 2010).", "limits": "There is no silicon channel, gate metal or fixed charge, and the layer was put at the interface by hand. The potentials have no explicit long-range electrostatics. PET-MAD's energies favour large dipoles more than r²SCAN's do, so it probably exaggerates differences between layers. The slab's free faces can set its gap. The melt's height is fixed by an assumed volume for each oxide, which the added thickness mostly repeats.", "zero_of_the_shifts": "The blank only adds HfO₂ to HfO₂, which should shift nothing, yet its vacuum step lies 0.26 ± 0.05 V from that of the stack with no layer, for an unknown cause. So the zero of these shifts is unsure by about that much, and those from the blank were mostly more negative than the measured ones.", "threshold_shift_of_all_cells_V": {"mean": -0.419, "standard_error": 0.09, "cells": 112, "mean_from_the_stack_with_no_layer": -0.178}, "r2SCAN": {"vacuum_step_hafnia_less_silica_eV": -2.463, "slab_gap_eV": 3.392, "highest_filled_state_shares": {"Si": 0.0, "O": 0.93, "Hf": 0.01, "P": 0.05, "Ti": 0.01}, "lowest_empty_state_shares": {"Si": 0.0, "O": 0.39, "Hf": 0.6, "P": 0.01, "Ti": 0.0}, "threshold_shift_V": 0.847, "largest_force_left_eV_per_angstrom": 0.102, "dopants": {"P": {"effective_coordination_number": 3.82, "oxygen_bond_angstrom": 1.537, "share_of_its_oxygens_on_Si": 0.04, "share_of_its_oxygens_on_Hf": 0.61}, "Ti": {"effective_coordination_number": 4.37, "oxygen_bond_angstrom": 1.877, "share_of_its_oxygens_on_Si": 0.1, "share_of_its_oxygens_on_Hf": 0.4}}, "strongest_Bragg_peak_of_the_outermost": {"Hf": 1.0, "Si": 0.68}, "fewest_bonds_to_cut_to_part_the_films": 2, "Si_O_Si_bridges": 47, "oxygens_on_one_Si": 2, "O_O_bonds": 0}, "structure_from_the_learned_potentials": {"cell_angstrom": [10.5, 10.5, 30.0], "elements": "Si O Si O O O O O O Si O O O O Si Si O Si O Si O O O O Si O Si Si O O Si O O Si Si Si O O O Si O Si O O O Si Si Si Si O O O O O O O O O O O Si Si O O Si O O Si O O O O Hf O O O O O O O O O O O Hf Hf Hf O Hf O O O O O Hf Hf O O Hf O Hf O O O Hf O O O O Hf Hf O O Hf O O O O Hf Hf O O Hf Hf O O Hf O O Hf O O O Hf Hf O O O Hf O Hf O Hf O O O O O O O O O O P P Ti O P O O P P O O Ti O O O O P O", "tags": "111010101100101011100001100001100000100110101101111001101110001000011100111121222112111212221112212122221211222122212111211211122111122112212222111111111111111111111111111", "positions_angstrom": [[6.176, 9.833, 10.792], [10.196, 0.899, 10.298], [2.481, 8.686, 11.648], [9.895, 1.526, 6.206], [6.082, 2.64, 12.274], [2.95, 8.216, 5.483], [2.652, 5.641, 13.809], [3.954, 6.67, 8.908], [8.582, 1.992, 12.146], [9.758, 0.919, 11.909], [7.539, 0.433, 5.437], [5.524, 9.154, 5.408], [1.285, 7.58, 11.749], [8.316, 4.594, 7.849], [8.04, 8.874, 12.832], [4.426, 3.384, 8.731], [5.135, 0.557, 10.889], [7.243, 4.495, 9.064], [1.874, 2.122, 10.558], [0.412, 2.685, 6.748], [1.203, 8.597, 7.395], [1.874, 0.763, 8.373], [1.94, 2.366, 6.332], [7.43, 5.836, 10.023], [8.31, 5.945, 11.421], [10.326, 4.081, 6.183], [7.068, 9.426, 5.878], [8.041, 10.284, 8.478], [0.317, 2.795, 8.377], [5.557, 8.57, 9.999], [2.029, 1.324, 11.979], [9.375, 7.399, 7.429], [2.1, 6.208, 6.978], [9.219, 7.242, 5.811], [4.06, 9.236, 6.138], [2.875, 1.327, 7.183], [0.576, 1.485, 12.722], [3.12, 4.274, 8.403], [8.546, 5.795, 5.486], [7.529, 3.141, 11.726], [6.734, 7.44, 16.438], [1.636, 7.568, 6.205], [8.184, 7.366, 12.23], [5.764, 4.244, 8.378], [7.526, 3.258, 10.092], [4.79, 2.027, 11.527], [8.265, 1.59, 6.314], [4.222, 8.236, 9.155], [0.532, 6.82, 10.539], [4.482, 3.021, 10.294], [7.548, 10.216, 9.996], [0.289, 7.352, 5.278], [3.415, 0.221, 6.139], [9.889, 5.827, 11.065], [3.015, 8.706, 10.118], [9.588, 9.929, 8.142], [4.75, 7.249, 15.064], [6.644, 9.46, 12.284], [9.24, 9.936, 12.461], [7.849, 1.303, 7.893], [10.303, 8.498, 8.192], [2.657, 5.803, 8.452], [1.503, 5.984, 9.565], [7.112, 9.356, 7.51], [8.732, 4.411, 6.305], [4.313, 8.902, 7.689], [8.168, 8.371, 5.277], [0.878, 1.623, 9.382], [2.071, 10.213, 11.877], [10.378, 8.056, 9.72], [4.19, 2.051, 7.829], [7.878, 3.098, 5.812], [1.118, 4.537, 19.405], [4.252, 0.768, 21.075], [5.153, 3.141, 17.721], [6.128, 5.824, 19.242], [0.815, 4.339, 24.722], [8.738, 4.786, 16.678], [4.316, 4.339, 24.722], [0.816, 9.588, 24.723], [9.568, 1.93, 22.713], [9.169, 9.02, 19.467], [10.315, 6.336, 18.688], [7.816, 9.587, 24.722], [4.564, 4.747, 18.851], [2.602, 7.128, 20.59], [7.689, 10.343, 18.747], [4.318, 9.588, 24.722], [4.427, 10.034, 19.41], [6.067, 9.905, 22.903], [6.065, 1.932, 22.713], [9.568, 9.904, 22.902], [2.499, 0.809, 16.379], [2.472, 8.986, 15.387], [10.283, 5.97, 16.659], [2.566, 8.437, 24.293], [4.313, 7.147, 24.66], [5.631, 1.417, 15.887], [9.567, 3.188, 24.295], [5.734, 0.745, 18.364], [4.317, 5.772, 23.192], [7.819, 4.338, 24.723], [7.819, 7.146, 24.663], [4.318, 1.898, 24.669], [0.522, 10.153, 19.261], [2.566, 4.657, 22.904], [2.521, 0.123, 19.453], [9.522, 3.801, 19.335], [9.568, 4.652, 22.9], [6.067, 3.187, 24.296], [9.568, 8.437, 24.294], [7.93, 6.593, 21.013], [0.817, 7.146, 24.666], [4.318, 0.526, 23.197], [2.561, 7.183, 22.709], [1.023, 8.461, 20.344], [0.818, 1.897, 24.668], [1.139, 9.495, 17.436], [9.737, 7.256, 20.372], [9.645, 2.339, 20.679], [2.568, 1.935, 22.714], [2.38, 3.727, 15.508], [9.205, 3.114, 17.466], [2.567, 3.189, 24.297], [9.363, 1.025, 19.075], [0.634, 0.749, 21.062], [2.466, 1.861, 20.542], [6.068, 4.655, 22.904], [6.068, 7.181, 22.711], [6.027, 7.198, 20.559], [7.325, 1.042, 20.838], [0.83, 5.941, 21.037], [0.741, 4.219, 17.423], [7.818, 0.522, 23.195], [0.816, 5.774, 23.193], [2.703, 5.925, 19.003], [4.151, 8.362, 20.434], [7.817, 1.896, 24.665], [0.818, 0.525, 23.196], [6.411, 9.04, 19.608], [7.819, 5.772, 23.193], [9.57, 7.18, 22.711], [6.067, 8.438, 24.292], [2.568, 9.909, 22.905], [1.944, 6.324, 15.973], [4.329, 5.93, 21.1], [7.853, 9.575, 16.874], [0.314, 5.022, 14.803], [3.022, 3.555, 19.64], [3.436, 8.212, 12.868], [7.906, 4.626, 12.285], [7.466, 2.059, 17.568], [7.792, 8.776, 14.476], [2.477, 9.796, 16.695], [6.62, 2.425, 21.177], [3.09, 7.431, 14.482], [4.828, 5.811, 17.053], [7.912, 8.348, 15.961], [5.548, 3.032, 20.372], [3.476, 1.864, 12.491], [5.911, 1.906, 17.23], [1.835, 5.064, 14.988], [1.236, 2.026, 18.602], [3.692, 9.384, 17.54], [1.511, 2.405, 16.778], [6.39, 5.304, 15.044], [7.831, 3.314, 21.42], [10.388, 2.039, 16.237], [9.242, 7.643, 16.114], [5.679, 6.261, 15.878], [0.881, 3.256, 21.011]]}, "structure_after_r2SCAN": {"cell_angstrom": [10.5, 10.5, 30.0], "elements": "Si O Si O O O O O O Si O O O O Si Si O Si O Si O O O O Si O Si Si O O Si O O Si Si Si O O O Si O Si O O O Si Si Si Si O O O O O O O O O O O Si Si O O Si O O Si O O O O Hf O O O O O O O O O O O Hf Hf Hf O Hf O O O O O Hf Hf O O Hf O Hf O O O Hf O O O O Hf Hf O O Hf O O O O Hf Hf O O Hf Hf O O Hf O O Hf O O O Hf Hf O O O Hf O Hf O Hf O O O O O O O O O O P P Ti O P O O P P O O Ti O O O O P O", "tags": "111010101100101011100001100001100000100110101101111001101110001000011100111121222112111212221112212122221211222122212111211211122111122112212222111111111111111111111111111", "positions_angstrom": [[6.18, 9.832, 10.817], [10.213, 0.94, 10.239], [2.565, 8.709, 11.556], [9.895, 1.526, 6.206], [6.093, 2.678, 12.284], [2.95, 8.216, 5.483], [3.555, 5.648, 13.41], [3.954, 6.67, 8.908], [8.591, 1.978, 12.109], [9.794, 0.953, 11.831], [7.539, 0.433, 5.437], [5.524, 9.154, 5.408], [1.398, 7.583, 11.745], [8.316, 4.594, 7.849], [8.184, 8.886, 12.67], [4.426, 3.384, 8.731], [5.148, 0.56, 10.946], [7.243, 4.48, 9.053], [1.926, 2.096, 10.539], [0.412, 2.685, 6.748], [1.203, 8.597, 7.395], [1.874, 0.763, 8.373], [1.94, 2.366, 6.332], [7.469, 5.824, 9.989], [8.365, 5.925, 11.366], [10.326, 4.081, 6.183], [7.068, 9.426, 5.878], [8.041, 10.284, 8.478], [0.317, 2.795, 8.377], [5.521, 8.58, 10.036], [2.065, 1.318, 11.967], [9.375, 7.399, 7.429], [2.1, 6.208, 6.978], [9.219, 7.242, 5.811], [4.06, 9.236, 6.138], [2.875, 1.327, 7.183], [0.6, 1.496, 12.673], [3.12, 4.274, 8.403], [8.546, 5.795, 5.486], [7.543, 3.138, 11.708], [7.435, 7.563, 16.3], [1.636, 7.568, 6.205], [8.231, 7.379, 12.095], [5.764, 4.244, 8.378], [7.51, 3.238, 10.076], [4.808, 2.047, 11.54], [8.265, 1.59, 6.314], [4.218, 8.239, 9.14], [0.582, 6.836, 10.548], [4.492, 3.013, 10.292], [7.533, 10.212, 9.99], [0.289, 7.352, 5.278], [3.415, 0.221, 6.139], [9.958, 5.821, 11.076], [2.954, 8.783, 9.991], [9.588, 9.929, 8.142], [5.693, 7.242, 14.565], [6.726, 9.46, 12.294], [9.354, 9.928, 12.25], [7.849, 1.303, 7.893], [10.303, 8.498, 8.192], [2.657, 5.803, 8.452], [1.52, 5.981, 9.57], [7.112, 9.356, 7.51], [8.732, 4.411, 6.305], [4.313, 8.902, 7.689], [8.168, 8.371, 5.277], [0.909, 1.642, 9.365], [2.144, 10.2, 11.944], [10.408, 8.059, 9.726], [4.19, 2.051, 7.829], [7.878, 3.098, 5.812], [2.164, 4.71, 18.984], [5.336, 0.948, 20.694], [6.341, 3.294, 17.344], [7.136, 6.039, 18.757], [1.888, 4.521, 24.331], [9.707, 4.695, 16.362], [5.39, 4.522, 24.331], [1.889, 9.77, 24.332], [10.641, 2.112, 22.322], [10.225, 9.191, 19.108], [11.31, 6.453, 18.25], [8.89, 9.769, 24.331], [5.614, 4.874, 18.435], [3.651, 7.286, 20.202], [8.723, 10.502, 18.406], [5.391, 9.77, 24.331], [5.482, 10.158, 19.055], [7.14, 10.087, 22.512], [7.138, 2.114, 22.322], [10.641, 10.087, 22.511], [3.62, 0.865, 16.042], [3.513, 9.028, 15.085], [11.123, 5.973, 16.231], [3.639, 8.62, 23.902], [5.386, 7.33, 24.269], [6.667, 1.54, 15.497], [10.641, 3.37, 23.904], [6.742, 0.877, 17.984], [5.39, 5.955, 22.801], [8.892, 4.521, 24.332], [8.892, 7.328, 24.272], [5.391, 2.08, 24.278], [1.579, 10.321, 18.882], [3.64, 4.839, 22.513], [3.586, 0.25, 19.122], [10.579, 3.929, 18.956], [10.641, 4.834, 22.509], [7.14, 3.37, 23.905], [10.641, 8.619, 23.902], [8.987, 6.725, 20.616], [1.89, 7.328, 24.275], [5.391, 0.708, 22.806], [3.634, 7.366, 22.318], [2.08, 8.597, 19.935], [1.891, 2.079, 24.277], [2.188, 9.61, 17.094], [10.791, 7.4, 19.938], [10.732, 2.511, 20.303], [3.642, 2.117, 22.323], [3.372, 3.804, 15.144], [10.337, 3.062, 17.137], [3.64, 3.372, 23.906], [10.408, 1.193, 18.702], [1.704, 0.921, 20.684], [3.538, 2.015, 20.141], [7.141, 4.838, 22.513], [7.141, 7.363, 22.32], [7.083, 7.335, 20.154], [8.373, 1.217, 20.444], [1.875, 6.1, 20.639], [1.742, 4.283, 17.037], [8.891, 0.705, 22.804], [1.89, 5.957, 22.802], [3.733, 6.073, 18.638], [5.213, 8.501, 20.096], [8.89, 2.078, 24.274], [1.892, 0.707, 22.805], [7.464, 9.201, 19.29], [8.892, 5.954, 22.802], [10.643, 7.363, 22.32], [7.14, 8.62, 23.901], [3.641, 10.091, 22.514], [2.816, 6.395, 15.534], [5.397, 6.06, 20.707], [8.798, 9.596, 16.615], [1.233, 4.985, 14.424], [4.052, 3.641, 19.102], [3.778, 8.227, 12.523], [7.962, 4.617, 12.238], [8.557, 2.03, 17.172], [8.28, 8.815, 14.31], [3.542, 9.857, 16.368], [7.686, 2.604, 20.791], [3.952, 7.445, 14.133], [5.598, 5.859, 16.624], [8.642, 8.37, 15.723], [6.611, 3.228, 20.005], [3.489, 1.897, 12.511], [6.987, 2.006, 16.836], [2.75, 5.089, 14.589], [2.225, 2.051, 18.208], [4.735, 9.429, 17.236], [2.604, 2.449, 16.382], [7.46, 5.444, 14.867], [8.9, 3.48, 21.043], [11.511, 2.05, 15.824], [9.928, 7.566, 15.712], [6.559, 6.356, 15.549], [1.98, 3.423, 20.593]]}, "notes_on_the_results": {"note": "This is one small cell. Its step scatters from cell to cell by 0.6 to 1.2 V, depending on the layer, so only the mean of many is a prediction. A state's shares are as the DFT code divides it among the atoms, and another division would give other shares. In 32 of the 112 cells in the mean, cutting 3 bonds or fewer would part the two films. The other 80 have a mean shift of −0.44 ± 0.11 V."}, "run_times": ["melt and quench of 2 cells with the learned potential PET-MAD, 64 runs (171 atoms): 2,286 to 6,537 s each on 4 vCPUs (AMD EPYC, Intel Xeon).", "r²SCAN relaxation, 127 runs (171 atoms): 95 to 1,172 s each on 16 vCPUs (AMD EPYC, Intel Xeon).", "HSE06 single point, 3 runs (171 atoms): 509 to 821 s each on 16 vCPUs (AMD EPYC, Intel Xeon)."]}